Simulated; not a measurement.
{"formula": "HfTa2", "space_group": "P6_3/mmc", "property": "magnetic ground state among collinear orders", "method": {"name": "r²SCAN", "program": "dft", "known_error": "On metals with no moment on V to Ni or in an f shell in our tests, it told rightly whether a magnet has a net moment or is an antiferromagnet in 4 of 7, gave moments to 7 of 18 that have no magnetic order, and made weak magnets' moments several times too large. Its competing phases and elements may have used any of our builds. Put on one zero, their energies agreed within 0.13 meV per atom in nine of ten, but about one magnetic run in fifty ended in another state."}, "notes": ["The values leave out spin–orbit coupling."], "structure": {"cell": {"a": 5.537, "c": 8.902}, "sites": [["Hf", "4f", "1/3", "2/3", 0.0631], ["Ta", "2a", 0, 0, 0], ["Ta", "6h", 0.8292, 0.6584, 0.25]], "relaxed_in": "r²SCAN", "starting_structure": "a calculated one from the Open Quantum Materials Database"}, "values": {"magnetic_order": "none", "kind_of_order_is_decided_in_this_method": true, "net_moment_μB_per_formula_unit": 0.0}, "ground_state": {"method": "r²SCAN", "program": "dft", "energy_above_hull_meV_per_atom": 70}, "notes_on_the_results": {"notes": ["No lower state came from starting with parallel or opposed spins."]}}